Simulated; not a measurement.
{"subject": "A step of wet etching: the Ga–Sb bond of GaCl₂(H₂O)–SbH₂, attacked in water by HBr, with 3 further water molecules", "context": "The cluster is a free molecule that stands for one site of GaSb, with no lattice to hold it. A metal starts with at most four neighbours here, fewer than it has in many solids, and so may react far more easily than its film. Its levels include its uptake of water, which is taken to be fast, so they aren't like for like with a nonmetal's. It can take up only the case's own few waters, which it shares with any second metal, so it may still have too few. The etchant is met in hydrobromic acid. Clusters and etchants are crossed systematically, so this needn't be a workable etch, and one step's rate isn't a film's etch rate.", "cluster_smiles": "[OH2]->[Ga:1]([Cl])([Cl])[SbH2:2]", "etchant_smiles": "[BrH:3]", "numbered_atoms": "1 is the centre, 2 leaves it, and 3 or an atom like it attacks. Protons on N, O, S and halogens are free to move, so the names are of the starting forms.", "total_charge": 0, "method": {"search": "A learned potential (OrbMol-v2), with a correction for the solvent that we fitted to DFT, searched at random for the complexes, intermediates and saddles, with protons passing directly or by way of the other molecules. It kept only paths on which the named etchant breaks the named bond, though a water may bind the centre too, and which leave the cluster's other bonds whole. So an attack by another of the molecules, on another bond or on a capping group may be faster. Most of that search ran on a quicker network that we taught to copy the potential, which then refined the lowest. A second search tried more of the waters on each metal, and other ways of sharing them and their protons, at the minima and saddles of the likelier paths, and a third did so again at those that then seemed to decide the barrier. DFT converged those that seemed clearly lower, and ωB97M-V chose among them. B3LYP-D4 binds each of a metal's ligands about 10 kJ/mol more weakly than ωB97M-V. That, and its liking for H₃O⁺, were then allowed for in choosing those forms, the paths and the side wells. All structures are closed shells, so no path by way of radicals, or of the solid's own electrons and holes, was searched.", "structures_and_vibrations": "B3LYP-D4 in PySCF, in a C-PCM continuum of water with SMD's radii (but at least 2 Å for metals), then converged the lowest candidates, followed each saddle downhill to both its ends by relaxations in short steps, and gave the vibrations, by differences of its forces. Its basis is def2-SVP on H to F, and def2-TZVP on heavier atoms without the main groups' f functions, with diffuse functions on N, chalcogens and halogens. Every structure, vibration and energy here is from DFT or beyond. ", "energies": "Final energies are single points by PySCF, in the def2-TZVPD basis with density fitting, in SMD's continuum of water at 25 °C, with SMD18's radii for Br and I and at least 2 Å for each metal. Elements past Kr have def2's scalar-relativistic core potentials, and there is no other relativity, no spin–orbit coupling and no counterpoise correction. The second continuum is C-PCM, with 1.2 times the van der Waals radii (1.32 Å for H, and at least 2.4 Å for metals) and no surface tensions. The values in a vacuum are on the same structures. There most ions with two or more negative charges don't bind their last electrons, which only the basis holds in. CCSD(T) is a composite estimate of its basis limit in a vacuum, with ωB97M-V's solvation energy added: Hartree–Fock in quadruple zeta, MP2's correlation extrapolated from triple and quadruple zeta (both by PySCF), and Psi4's DLPNO-CCSD(T) less its local MP2 in triple zeta, with its normal cut-offs, but for a tight one on pairs and looser ones on triples. The bases are jun-cc-pV(n+d)Z for H, B to F and Al to Cl, cc-pwCVnZ for the d block, and aug-cc-pwCVnZ less its highest diffuse shell for the heavier p block, with core potentials from Cu on. The d block's outer cores and the heavier p block's d shells are correlated, and other cores are frozen. On 14 small reactions of ours, the local approximation was 0.014 eV (0.6% of their mean size) from canonical CCSD(T) on average, and at most 0.04 eV (3%), and bound every complex a little too weakly.", "charges_and_bond_orders": "Charges, Wiberg's bond orders (both in intrinsic atomic orbitals) and frontier levels are ωB97M-V's in SMD. Atoms are numbered by their lines in that point's own structure, and angles are in degrees.", "free_energies": "A free energy adds to each method's energy the zero-point and thermal terms of a rigid rotor and harmonic oscillator, with Grimme's free-rotor entropy for soft modes, at 1 mol/L. Each state is the lowest arrangement that was found for it, with no symmetry number or entropy of conformers, so values are for one bond. Changes of conformer and of hydrogen bonds, the moves of protons away from an intermediate's centre or within the reactants' and products' complexes, and a metal's uptake of water are all taken to be fast.", "barriers_and_rates": "The barrier is the largest rise in free energy along the path, from the separate reactants, their complex, or any intermediate that is reached before that rise's top. B3LYP-D4, with estimated thermal terms, judges which minima off the path are so reached. But where such a minimum seemed deep enough to raise the barrier, and its way in lay within about 30 kJ/mol of that top, ωB97M-V at 25 °C settles it for all methods. Every method's barrier is along the path that is lowest by ωB97M-V, which needn't be its own lowest. Rates are Eyring's, with no tunnelling or recrossing. The continuum is that of pure water at 25 °C at every temperature, which is a rough stand-in for a hot or concentrated bath, and its own entropy is counted in the energy. Bringing molecules together costs a gas's entropy here, so a barrier from the separate reactants probably grows too fast with temperature, by roughly 15 kJ/mol in 100 K, and these rates give no reliable activation energy."}, "known_errors": "These calculations missed their check against measurements, in every method. On 31 measured rates of molecules in water, ωB97M-V's barriers are 13 kJ/mol (17%) off on average, which is over a hundredfold in rate. It orders 49 of 53 clearly different pairs of molecules' rates rightly, but its differences are about as far off as the measured ones are large. Against 19 etch rates of Si, Ge and their compounds, each taken as one site's barrier, it's 27 kJ/mol (30%) off, and orders only 16 of 21 clear pairs rightly, so it doesn't predict selectivities. Its 22 activation energies are 30 kJ/mol (51%) too low on average. No molecule tested an oxidation, fluoride's attack on Si, or any bond of Si or Ge but Si–O, and nothing tested HfO₂, ZrO₂, a low-k film or any III–V compound but AlN. For metals, ωB97M-V's barriers are 15 kJ/mol (29%) too low on average for eight exchanges on dissolved Al and Ga. Against nine etch rates of metals' oxides they are 44 (54%) too low, and order only 8 of 14 clear pairs rightly. In our own tests, three new searches in place of the one, with an earlier and less thorough way of following them up, moved 102 barriers by 4 kJ/mol (6%) on average, 13 of them by over 10, and by at most 26. Converging and vibrating the structures again in a triple-zeta basis on every atom moved 21 smaller cases' barriers by 1.2 kJ/mol (1.4%) on average, and by at most 4. The forces leave out the grid's response. Adding it, on a finer grid, moved 34 structures' free energies by 0.3 kJ/mol on average (0.4% of a typical barrier), and by at most 3.", "separate_reactants": {"about": "The zero of every level is the cluster alone at 1 mol/L, and the etchant together with its waters at 1 mol/L, each in the continuum. That leaves out the coming together of Br⁻ and H₃O⁺ from a dilute bath, whose free energy is +25 kJ/mol by ωB97M-V at 1 mol/L, from three waters round each. Its metal has taken up no more water there, so the other levels include any that it then binds.", "cluster": {"centre": "Ga2", "centre's_charge": 0.66, "centre's_neighbours": [{"atoms": "Ga2–Sb5", "group": "SbH₂, which leaves", "length_ang": 2.623, "bond_order": 1.0, "charge": 0.21}, {"atoms": "Ga2–O1", "group": "OH₂", "length_ang": 2.065, "bond_order": 0.36, "charge": -0.68, "hydrogen_bonds_accepted": 0, "angle_from_the_leaving_atom": 108}, {"atoms": "Ga2–Cl3", "group": "Cl", "length_ang": 2.251, "bond_order": 0.79, "charge": -0.45, "hydrogen_bonds_accepted": 0, "angle_from_the_leaving_atom": 119}, {"atoms": "Ga2–Cl4", "group": "Cl", "length_ang": 2.245, "bond_order": 0.8, "charge": -0.45, "hydrogen_bonds_accepted": 0, "angle_from_the_leaving_atom": 121}], "highest_filled_eV": -8.748, "lowest_empty_eV": 0.422}, "etchant_with_its_waters": {"molecules": "Br⁻ + H₃O⁺ + 2 H₂O", "highest_filled_eV": -9.061}}, "mechanism": "binding first: the metal takes a new group, beside its waters or in place of one, and the bond breaks afterwards", "lowest_path_found": [{"point": "the reactants' complex", "molecules": "GaSbH₄OCl₂ + Br⁻ + H₃O⁺ + 2 H₂O", "free_energy_at_25_C_kJ_per_mol": {"ωB97M-V": 10.2, "PBE0-D3(BJ)": 5.0, "r²SCAN-D4": 8.0, "LC-ωPBE-D3(BJ)": 8.3, "ωB97M-V in C-PCM": 10.9}, "energy_without_thermal_terms_by_ωB97M-V_kJ_per_mol": -48.2, "centre": "Ga2", "centre's_charge": 0.65, "centre's_neighbours": [{"atoms": "Ga2–Sb5", "group": "SbH₂, which leaves", "length_ang": 2.625, "bond_order": 1.0, "charge": 0.21}, {"atoms": "Ga2–Cl3", "group": "Cl", "length_ang": 2.249, "bond_order": 0.8, "charge": -0.45, "hydrogen_bonds_accepted": 0, "angle_from_the_leaving_atom": 119}, {"atoms": "Ga2–Cl4", "group": "Cl", "length_ang": 2.28, "bond_order": 0.74, "charge": -0.44, "hydrogen_bonds_accepted": 1, "angle_from_the_leaving_atom": 121}, {"atoms": "Ga2–O9", "group": "OH₂", "length_ang": 2.007, "bond_order": 0.41, "charge": -0.69, "hydrogen_bonds_accepted": 0, "angle_from_the_leaving_atom": 109}], "imaginary_modes_counted_as_real_per_cm": ["106i", "21i"]}, {"point": "saddle 1", "what": "Between the two ends of its descents, Ga2–Br6 forms and Ga2–O1 breaks.", "unstable_mode_per_cm": "39i", "that_mode_mostly_changes": ["Ga2–Br6"], "free_energy_at_25_C_kJ_per_mol": {"ωB97M-V": 34.1, "PBE0-D3(BJ)": 34.6, "r²SCAN-D4": 35.4, "LC-ωPBE-D3(BJ)": 35.5, "ωB97M-V in C-PCM": 29.5}, "energy_without_thermal_terms_by_ωB97M-V_kJ_per_mol": -21.0, "centre": "Ga2", "centre's_charge": 0.54, "centre's_neighbours": [{"atoms": "Ga2–Sb5", "group": "SbH₂, which leaves", "length_ang": 2.627, "bond_order": 0.99, "charge": 0.21}, {"atoms": "Ga2–O1", "group": "OH₂", "length_ang": 2.198, "bond_order": 0.28, "charge": -0.69, "hydrogen_bonds_accepted": 0, "angle_from_the_leaving_atom": 95}, {"atoms": "Ga2–Cl3", "group": "Cl", "length_ang": 2.249, "bond_order": 0.78, "charge": -0.44, "hydrogen_bonds_accepted": 0, "angle_from_the_leaving_atom": 127}, {"atoms": "Ga2–Cl4", "group": "Cl", "length_ang": 2.277, "bond_order": 0.74, "charge": -0.45, "hydrogen_bonds_accepted": 1, "angle_from_the_leaving_atom": 126}, {"atoms": "Ga2–Br6", "group": "Br", "length_ang": 3.068, "bond_order": 0.29, "charge": -0.64, "hydrogen_bonds_accepted": 2, "angle_from_the_leaving_atom": 83}]}, {"point": "intermediate 1", "what": "an intermediate with the bond whole, and a new group other than water on the metal", "molecules": "GaSbH₂BrCl₂⁻ + H₃O⁺ + 3 H₂O", "free_energy_at_25_C_kJ_per_mol": {"ωB97M-V": -6.1, "PBE0-D3(BJ)": -15.4, "r²SCAN-D4": -6.7, "LC-ωPBE-D3(BJ)": -12.8, "ωB97M-V in C-PCM": -2.0}, "energy_without_thermal_terms_by_ωB97M-V_kJ_per_mol": -60.7, "centre": "Ga2", "centre's_charge": 0.46, "centre's_neighbours": [{"atoms": "Ga2–Sb5", "group": "SbH₂, which leaves", "length_ang": 2.638, "bond_order": 0.96, "charge": 0.17}, {"atoms": "Ga2–Cl3", "group": "Cl", "length_ang": 2.295, "bond_order": 0.7, "charge": -0.45, "hydrogen_bonds_accepted": 1, "angle_from_the_leaving_atom": 114}, {"atoms": "Ga2–Cl4", "group": "Cl", "length_ang": 2.298, "bond_order": 0.7, "charge": -0.45, "hydrogen_bonds_accepted": 1, "angle_from_the_leaving_atom": 112}, {"atoms": "Ga2–Br6", "group": "Br", "length_ang": 2.422, "bond_order": 0.81, "charge": -0.41, "hydrogen_bonds_accepted": 0, "angle_from_the_leaving_atom": 118}]}, {"point": "saddle 2", "what": "Between the two ends of its descents, H17 moves from O8 to Sb5.", "unstable_mode_per_cm": "498i", "that_mode_mostly_changes": ["O8–H17", "Sb5–H17"], "free_energy_at_25_C_kJ_per_mol": {"ωB97M-V": 66.7, "PBE0-D3(BJ)": 55.1, "r²SCAN-D4": 61.3, "LC-ωPBE-D3(BJ)": 47.7, "ωB97M-V in C-PCM": 76.0}, "energy_without_thermal_terms_by_ωB97M-V_kJ_per_mol": 22.2, "centre": "Ga2", "centre's_charge": 0.52, "centre's_neighbours": [{"atoms": "Ga2–Sb5", "group": "SbH₃, which leaves", "length_ang": 2.631, "bond_order": 0.85, "charge": 0.55}, {"atoms": "Ga2–Cl3", "group": "Cl", "length_ang": 2.251, "bond_order": 0.76, "charge": -0.42, "hydrogen_bonds_accepted": 1, "angle_from_the_leaving_atom": 111}, {"atoms": "Ga2–Cl4", "group": "Cl", "length_ang": 2.256, "bond_order": 0.75, "charge": -0.43, "hydrogen_bonds_accepted": 1, "angle_from_the_leaving_atom": 110}, {"atoms": "Ga2–Br6", "group": "Br", "length_ang": 2.384, "bond_order": 0.86, "charge": -0.37, "hydrogen_bonds_accepted": 0, "angle_from_the_leaving_atom": 114}], "other_changing_bonds": [{"atoms": "Sb5–H17", "length_ang": 1.793, "bond_order": 0.76}, {"atoms": "O8–H17", "length_ang": 1.512, "bond_order": 0.2}]}, {"point": "intermediate 2", "what": "an intermediate with the bond whole, and a new group other than water on the metal", "molecules": "GaSbH₃BrCl₂ + 4 H₂O", "free_energy_at_25_C_kJ_per_mol": {"ωB97M-V": 36.6, "PBE0-D3(BJ)": 36.8, "r²SCAN-D4": 45.7, "LC-ωPBE-D3(BJ)": 16.6, "ωB97M-V in C-PCM": 61.9}, "energy_without_thermal_terms_by_ωB97M-V_kJ_per_mol": -10.7, "centre": "Ga2", "centre's_charge": 0.55, "centre's_neighbours": [{"atoms": "Ga2–Sb5", "group": "SbH₃, which leaves", "length_ang": 2.658, "bond_order": 0.79, "charge": 0.75}, {"atoms": "Ga2–Cl3", "group": "Cl", "length_ang": 2.231, "bond_order": 0.79, "charge": -0.41, "hydrogen_bonds_accepted": 1, "angle_from_the_leaving_atom": 109}, {"atoms": "Ga2–Cl4", "group": "Cl", "length_ang": 2.231, "bond_order": 0.79, "charge": -0.41, "hydrogen_bonds_accepted": 1, "angle_from_the_leaving_atom": 110}, {"atoms": "Ga2–Br6", "group": "Br", "length_ang": 2.366, "bond_order": 0.88, "charge": -0.35, "hydrogen_bonds_accepted": 0, "angle_from_the_leaving_atom": 110}]}, {"point": "saddle 3", "what": "Between the two ends of its descents, Ga2–Sb5 breaks.", "unstable_mode_per_cm": "26i", "that_mode_mostly_changes": ["Ga2–Sb5"], "free_energy_at_25_C_kJ_per_mol": {"ωB97M-V": 36.0, "PBE0-D3(BJ)": 52.9, "r²SCAN-D4": 46.2, "LC-ωPBE-D3(BJ)": 34.5, "ωB97M-V in C-PCM": 30.9}, "energy_without_thermal_terms_by_ωB97M-V_kJ_per_mol": -11.3, "note": "By ωB97M-V, with the thermal terms, it lies under a neighbouring minimum, and so is no barrier from that side.", "centre": "Ga2", "centre's_charge": 0.77, "centre's_neighbours": [{"atoms": "Ga2–Sb5", "group": "SbH₃, which leaves", "length_ang": 3.298, "bond_order": 0.27, "charge": 0.45}, {"atoms": "Ga2–O1", "group": "OH₂", "length_ang": 2.123, "bond_order": 0.32, "charge": -0.68, "hydrogen_bonds_accepted": 1, "angle_from_the_leaving_atom": 83}, {"atoms": "Ga2–Cl3", "group": "Cl", "length_ang": 2.298, "bond_order": 0.69, "charge": -0.48, "hydrogen_bonds_accepted": 0, "angle_from_the_leaving_atom": 85}, {"atoms": "Ga2–Cl4", "group": "Cl", "length_ang": 2.314, "bond_order": 0.68, "charge": -0.49, "hydrogen_bonds_accepted": 0, "angle_from_the_leaving_atom": 84}, {"atoms": "Ga2–Br6", "group": "Br", "length_ang": 2.456, "bond_order": 0.76, "charge": -0.43, "hydrogen_bonds_accepted": 0, "angle_from_the_leaving_atom": 88}, {"atoms": "Ga2–O9", "group": "OH₂", "length_ang": 2.016, "bond_order": 0.39, "charge": -0.69, "hydrogen_bonds_accepted": 0, "angle_from_the_leaving_atom": 174}]}, {"point": "the products' complex", "molecules": "GaH₂OBrCl₂ + SbH₃ + 3 H₂O", "free_energy_at_25_C_kJ_per_mol": {"ωB97M-V": -10.3, "PBE0-D3(BJ)": -2.6, "r²SCAN-D4": -4.5, "LC-ωPBE-D3(BJ)": -19.2, "ωB97M-V in C-PCM": -14.1}, "energy_without_thermal_terms_by_ωB97M-V_kJ_per_mol": -50.1, "centre": "Ga2", "centre's_charge": 0.85, "centre's_neighbours": [{"atoms": "Ga2–Sb5", "group": "SbH₃, which leaves", "length_ang": 4.68, "bond_order": 0, "charge": 0.34}, {"atoms": "Ga2–O1", "group": "OH₂", "length_ang": 1.924, "bond_order": 0.47, "charge": -0.72, "hydrogen_bonds_accepted": 0}, {"atoms": "Ga2–Cl3", "group": "Cl", "length_ang": 2.202, "bond_order": 0.84, "charge": -0.41, "hydrogen_bonds_accepted": 0}, {"atoms": "Ga2–Cl4", "group": "Cl", "length_ang": 2.2, "bond_order": 0.83, "charge": -0.41, "hydrogen_bonds_accepted": 0}, {"atoms": "Ga2–Br6", "group": "Br", "length_ang": 2.352, "bond_order": 0.88, "charge": -0.35, "hydrogen_bonds_accepted": 0}]}], "barrier": {"at_25_C_kJ_per_mol": {"ωB97M-V": 72.8, "PBE0-D3(BJ)": 70.5, "r²SCAN-D4": 67.9, "LC-ωPBE-D3(BJ)": 60.6, "ωB97M-V in C-PCM": 78.0}, "range_over_the_methods_kJ_per_mol": 17.4, "that_range_as_percent_of_ωB97M-V's_barrier": 24, "by_ωB97M-V_it_runs": "from intermediate 1 to saddle 2", "its_parts_by_ωB97M-V_kJ_per_mol": {"energy_in_a_vacuum": 66.6, "the_continuum": 16.2, "zero_point_energy": -11.9, "thermal_enthalpy": -1.4, "minus_T_times_entropy": 3.3}, "the_same_rise_by_the_structures'_B3LYP-D4_kJ_per_mol": 69.6}, "rates": [{"celsius": 25, "barrier_by_ωB97M-V_kJ_per_mol": 72.8, "log10_of_the_rate_per_second_with_1_mol_per_L_of_etchant_with_its_parts_together": {"ωB97M-V": 0.0, "PBE0-D3(BJ)": 0.4, "r²SCAN-D4": 0.9, "LC-ωPBE-D3(BJ)": 2.2, "ωB97M-V in C-PCM": -0.9}}, {"celsius": 80, "barrier_by_ωB97M-V_kJ_per_mol": 76.3, "log10_of_the_rate_per_second_with_1_mol_per_L_of_etchant_with_its_parts_together": {"ωB97M-V": 1.6, "PBE0-D3(BJ)": 2.4, "r²SCAN-D4": 2.4, "LC-ωPBE-D3(BJ)": 3.9, "ωB97M-V in C-PCM": 0.2}}], "another_path": {"mechanism": "direct: no adduct of the new group was found to lie on the path", "points": ["the reactants' complex", {"point": "saddle 4", "what": "Between the two ends of its descents, H14 moves from Br6 to Sb5.", "unstable_mode_per_cm": "596i", "that_mode_mostly_changes": ["Br6–H14", "Sb5–H14"], "free_energy_at_25_C_kJ_per_mol": {"ωB97M-V": 71.9, "PBE0-D3(BJ)": 54.2, "r²SCAN-D4": 54.6, "LC-ωPBE-D3(BJ)": 56.4, "ωB97M-V in C-PCM": 78.4}, "energy_without_thermal_terms_by_ωB97M-V_kJ_per_mol": 34.3, "centre": "Ga2", "centre's_charge": 0.73, "centre's_neighbours": [{"atoms": "Ga2–Sb5", "group": "SbH₂, which leaves", "length_ang": 2.615, "bond_order": 0.89, "charge": 0.43}, {"atoms": "Ga2–O1", "group": "OH₂", "length_ang": 1.959, "bond_order": 0.44, "charge": -0.72, "hydrogen_bonds_accepted": 0, "angle_from_the_leaving_atom": 108}, {"atoms": "Ga2–Cl3", "group": "Cl", "length_ang": 2.228, "bond_order": 0.82, "charge": -0.43, "hydrogen_bonds_accepted": 0, "angle_from_the_leaving_atom": 119}, {"atoms": "Ga2–Cl4", "group": "Cl", "length_ang": 2.23, "bond_order": 0.81, "charge": -0.43, "hydrogen_bonds_accepted": 0, "angle_from_the_leaving_atom": 115}], "other_changing_bonds": [{"atoms": "Sb5–H14", "length_ang": 1.95, "bond_order": 0.54}, {"atoms": "Br6–H14", "length_ang": 1.748, "bond_order": 0.44}]}, {"point": "intermediate 3", "what": "an intermediate with the bond whole, and no new group other than water on the metal", "molecules": "GaSbH₉O₃Cl₂⁺ + Br⁻ + H₂O", "free_energy_at_25_C_kJ_per_mol": {"ωB97M-V": 32.4, "PBE0-D3(BJ)": 47.3, "r²SCAN-D4": 38.1, "LC-ωPBE-D3(BJ)": 26.2, "ωB97M-V in C-PCM": 32.7}, "energy_without_thermal_terms_by_ωB97M-V_kJ_per_mol": -20.9, "centre": "Ga2", "centre's_charge": 0.85, "centre's_neighbours": [{"atoms": "Ga2–Sb5", "group": "SbH₃, which leaves", "length_ang": 2.84, "bond_order": 0.58, "charge": 0.62}, {"atoms": "Ga2–O1", "group": "OH₂", "length_ang": 2.114, "bond_order": 0.33, "charge": -0.68, "hydrogen_bonds_accepted": 0, "angle_from_the_leaving_atom": 87}, {"atoms": "Ga2–Cl3", "group": "Cl", "length_ang": 2.299, "bond_order": 0.71, "charge": -0.48, "hydrogen_bonds_accepted": 0, "angle_from_the_leaving_atom": 92}, {"atoms": "Ga2–Cl4", "group": "Cl", "length_ang": 2.3, "bond_order": 0.71, "charge": -0.48, "hydrogen_bonds_accepted": 0, "angle_from_the_leaving_atom": 94}, {"atoms": "Ga2–O8", "group": "OH₂", "length_ang": 2.094, "bond_order": 0.33, "charge": -0.68, "hydrogen_bonds_accepted": 0, "angle_from_the_leaving_atom": 86}, {"atoms": "Ga2–O9", "group": "OH₂", "length_ang": 2.026, "bond_order": 0.38, "charge": -0.69, "hydrogen_bonds_accepted": 0, "angle_from_the_leaving_atom": 170}]}, {"point": "saddle 5", "what": "Between the two ends of its descents, Ga2–Br6 forms and Ga2–Sb5 breaks.", "unstable_mode_per_cm": "25i", "that_mode_mostly_changes": ["Ga2–Br6"], "free_energy_at_25_C_kJ_per_mol": {"ωB97M-V": 55.4, "PBE0-D3(BJ)": 59.1, "r²SCAN-D4": 61.3, "LC-ωPBE-D3(BJ)": 41.9, "ωB97M-V in C-PCM": 60.4}, "energy_without_thermal_terms_by_ωB97M-V_kJ_per_mol": 8.3, "centre": "Ga2", "centre's_charge": 0.68, "centre's_neighbours": [{"atoms": "Ga2–Sb5", "group": "SbH₃, which leaves", "length_ang": 2.711, "bond_order": 0.73, "charge": 0.7}, {"atoms": "Ga2–O1", "group": "OH₂", "length_ang": 1.959, "bond_order": 0.46, "charge": -0.71, "hydrogen_bonds_accepted": 0, "angle_from_the_leaving_atom": 135}, {"atoms": "Ga2–Cl3", "group": "Cl", "length_ang": 2.325, "bond_order": 0.66, "charge": -0.51, "hydrogen_bonds_accepted": 0, "angle_from_the_leaving_atom": 90}, {"atoms": "Ga2–Cl4", "group": "Cl", "length_ang": 2.222, "bond_order": 0.82, "charge": -0.42, "hydrogen_bonds_accepted": 0, "angle_from_the_leaving_atom": 116}, {"atoms": "Ga2–Br6", "group": "Br", "length_ang": 2.728, "bond_order": 0.47, "charge": -0.55, "hydrogen_bonds_accepted": 1, "angle_from_the_leaving_atom": 81}]}, "the products' complex"], "barrier_at_25_C_kJ_per_mol": {"ωB97M-V": 78.0, "PBE0-D3(BJ)": 74.5, "r²SCAN-D4": 68.0, "LC-ωPBE-D3(BJ)": 69.3, "ωB97M-V in C-PCM": 80.4}}, "net_reaction": {"about": "That bond's reaction with the neutral reagent, between separate molecules in the continuum with no explicit water, each at 1 mol/L but for water, which is pure. Against eight measured equilibria, ωB97M-V's net reactions are 28 kJ/mol (109%) too favourable for the four in which HF replaces a borate's OH, and 6 (47%) off on average for the rest.", "smiles": "Br + [OH2]->[Ga]([Cl])([Cl])[SbH2] >> [OH2]->[Ga]([Cl])([Cl])[Br] + [SbH3]", "free_energy_at_25_C_kJ_per_mol": {"ωB97M-V": -54.7, "PBE0-D3(BJ)": -48.6, "r²SCAN-D4": -54.5, "LC-ωPBE-D3(BJ)": -56.5, "CCSD(T)": -51.7, "ωB97M-V in C-PCM": -52.0}, "energy_without_thermal_terms_by_ωB97M-V_kJ_per_mol": -52.7}, "other_saddles_or_held_points": {"about": "These are the structures' own B3LYP-D4 energies, with no thermal terms, above the reactants' complex. None is on the paths above.", "list": [{"between": ["intermediate 3", "intermediate 2"], "is_a_saddle": true, "energy_kJ_per_mol": 69.9, "changing_bonds_ang": ["Ga–Br 3.17"]}]}, "starts_in_the_search": 9718, "doubts": ["Some of these results are doubtful; see the notes after them."], "series": ["GaCl₂(H₂O) bound to an element of group V, in which what changes is the group that leaves", "GaCl₂(H₂O)–SbH₂ with each etchant"], "structures_ang": {"the separate cluster": ["O -0.342 0.599 1.341", "Ga -0.370 -0.819 -0.159", "Cl 0.572 -2.568 0.899", "Cl -2.586 -1.185 -0.148", "Sb 0.808 0.188 -2.275", "H 0.518 1.045 1.445", "H -0.618 0.324 2.235", "H -0.066 1.654 -2.063", "H 2.084 0.763 -1.275"], "the reactants' complex": ["O 2.052 0.321 1.282", "Ga -0.330 1.129 -1.798", "Cl -1.138 1.062 -3.895", "Cl 1.666 0.034 -1.922", "Sb -0.559 3.349 -0.415", "Br -2.479 0.436 2.030", "O 0.198 -1.259 1.935", "O -0.264 -2.608 -0.266", "O -1.469 -0.293 -0.956", "H 0.967 -0.590 1.693", "H 2.078 0.268 0.303", "H 0.586 4.117 -1.446", "H 0.692 2.854 0.657", "H 0.060 -1.851 1.126", "H 0.517 -2.890 -0.771", "H -0.649 -0.718 2.039", "H 1.779 1.237 1.465", "H -0.825 -3.397 -0.181", "H -1.042 -1.180 -0.810", "H -1.840 -0.022 -0.070"], "saddle 1": ["O 1.059 -0.475 -3.349", "Ga 0.611 -0.906 -1.240", "Cl -1.139 0.503 -1.342", "Cl 2.409 0.300 -0.534", "Sb 0.538 -3.514 -1.542", "Br -0.130 -1.610 1.652", "O -1.322 2.539 1.967", "O 0.923 1.441 2.147", "O -2.708 0.436 1.813", "H 1.346 0.431 -3.558", "H 1.762 -1.059 -3.683", "H 1.953 -3.682 -0.584", "H 1.486 -3.452 -2.982", "H -1.398 3.068 1.152", "H -0.343 2.143 2.009", "H -1.955 1.709 1.872", "H 0.662 0.487 2.157", "H 1.456 1.513 1.331", "H -2.007 -0.257 1.734", "H -3.203 0.387 0.979"], "intermediate 1": ["O -0.601 2.621 0.828", "Ga -0.086 0.223 -2.530", "Cl 1.883 1.251 -1.949", "Cl -1.645 1.863 -2.128", "Sb -0.593 -1.980 -1.170", "Br 0.007 0.081 -4.947", "O -1.693 -1.113 2.258", "O 2.191 -0.455 0.764", "O 0.255 0.571 2.112", "H 0.102 3.280 0.712", "H -0.893 2.397 -0.080", "H 0.957 -2.625 -1.537", "H -1.293 -2.741 -2.541", "H 1.014 0.136 1.576", "H -1.585 -1.760 2.974", "H -1.633 -1.634 1.434", "H 2.173 -0.004 -0.106", "H 2.035 -1.392 0.561", "H -0.082 1.384 1.581", "H -0.512 -0.102 2.187"], "saddle 2": ["O 0.463 -1.525 1.623", "Ga 1.453 2.314 0.408", "Cl 2.647 1.449 -1.292", "Cl 2.146 1.253 2.275", "Sb -1.125 1.936 0.049", "Br 2.068 4.608 0.621", "O -1.250 -1.914 -2.004", "O -2.048 -1.192 0.502", "O 1.294 -1.609 -1.053", "H 1.690 -0.732 -1.204", "H 0.730 -2.231 2.234", "H -1.487 2.503 -1.497", "H -1.924 3.078 0.996", "H 1.070 -1.616 -0.094", "H 0.880 -0.713 1.968", "H -0.298 -1.769 -1.773", "H -1.761 0.279 0.303", "H -1.221 -1.401 0.998", "H -1.860 -1.504 -0.424", "H -1.467 -1.211 -2.636"], "intermediate 2": ["O 0.879 0.929 -1.770", "Ga 1.252 1.436 2.262", "Cl 1.972 2.920 0.760", "Cl 2.613 -0.332 2.244", "Sb -1.213 0.669 1.629", "Br 1.283 2.411 4.417", "O 1.664 -1.497 -0.757", "O -1.672 -0.011 -2.111", "O -0.882 -2.475 -1.154", "H 1.242 0.090 -1.391", "H 1.077 1.608 -1.103", "H -2.263 0.691 2.938", "H -1.978 1.628 0.486", "H -1.247 -1.634 -1.528", "H 0.776 -1.928 -0.817", "H 1.820 -1.345 0.190", "H -0.799 0.435 -1.969", "H -2.270 0.405 -1.472", "H -1.342 -0.889 1.029", "H -0.913 -3.113 -1.883"], "saddle 3": ["O 0.741 0.431 0.651", "Ga -1.058 -0.681 0.465", "Cl 0.107 -1.855 -1.130", "Cl -1.915 0.996 1.809", "Sb -1.642 1.465 -1.970", "Br -3.237 -1.699 -0.030", "O 2.000 -1.401 2.414", "O 1.966 0.942 -1.636", "O -0.520 -1.899 1.979", "H 1.207 0.653 -0.214", "H 0.573 1.276 1.103", "H -3.066 2.415 -2.044", "H -0.614 2.782 -2.347", "H -1.763 0.962 -3.602", "H 2.609 -2.041 2.012", "H 1.931 -0.669 1.768", "H 1.555 1.713 -2.061", "H 1.702 0.189 -2.191", "H 0.458 -1.806 2.230", "H -1.033 -1.772 2.795"], "the products' complex": ["O 1.246 -1.187 0.639", "Ga -0.293 -2.342 0.602", "Cl 0.535 -4.364 0.329", "Cl -1.253 -2.085 2.564", "Sb -3.034 1.440 0.882", "Br -1.673 -1.700 -1.192", "O 1.607 1.515 -1.783", "O 2.582 -1.007 -1.548", "O 0.647 1.356 0.858", "H 1.801 -1.193 -0.225", "H 1.024 -0.217 0.806", "H -4.026 0.127 1.362", "H -4.102 2.590 1.580", "H -3.809 1.554 -0.645", "H 2.257 2.227 -1.883", "H 1.278 1.595 -0.860", "H 2.209 -1.569 -2.245", "H 2.288 -0.083 -1.766", "H -0.321 1.472 0.944", "H 1.038 1.870 1.583"], "saddle 4": ["O -1.269 0.803 -0.652", "Ga -2.052 0.393 1.097", "Cl -2.493 2.435 1.874", "Cl -3.961 -0.610 0.533", "Sb -0.358 -1.119 2.395", "Br 1.417 -3.557 0.267", "O 0.589 2.608 -0.696", "O 2.245 0.781 -1.840", "O 0.189 -1.130 -1.757", "H -0.791 0.023 -1.062", "H -0.582 1.556 -0.634", "H 0.601 0.001 3.229", "H -1.265 -1.699 3.704", "H 0.622 -2.453 1.366", "H 0.881 2.844 0.199", "H 1.304 2.025 -1.063", "H 1.594 0.043 -1.852", "H 2.979 0.459 -1.295", "H -0.125 -1.504 -2.596", "H 0.476 -1.897 -1.218"], "intermediate 3": ["O 1.098 -0.993 0.066", "Ga 0.123 0.518 -1.046", "Cl -1.154 2.138 -2.061", "Cl 1.832 0.380 -2.579", "Sb -1.396 -1.551 -2.262", "Br -0.456 -1.602 2.848", "O 1.338 1.214 2.672", "O -1.295 0.463 0.494", "O 1.120 1.826 0.139", "H 0.664 -1.303 0.903", "H 2.019 2.018 -0.177", "H -2.998 -1.799 -1.771", "H -0.859 -3.157 -2.199", "H -1.657 -1.438 -3.931", "H -1.500 1.336 0.870", "H 0.954 1.902 3.238", "H 1.200 1.581 1.119", "H 1.288 -1.795 -0.450", "H -1.134 -0.142 1.265", "H 0.814 0.404 2.863"], "saddle 5": ["O 1.214 1.191 0.187", "Ga 0.894 -0.039 -1.304", "Cl 0.308 1.784 -2.623", "Cl 2.867 -0.635 -2.132", "Sb -1.248 -1.401 -2.257", "Br 0.801 -2.015 0.575", "O 2.574 0.299 2.274", "O -1.999 -0.379 1.623", "O -1.014 2.112 1.128", "H 0.357 1.605 0.551", "H 1.741 0.848 0.971", "H -2.602 -1.364 -1.255", "H -1.042 -3.058 -2.480", "H -1.902 -0.922 -3.737", "H 3.535 0.397 2.176", "H 2.411 -0.659 2.202", "H -1.217 -0.924 1.396", "H -2.667 -0.638 0.967", "H -1.534 2.547 0.434", "H -1.473 1.251 1.303"]}, "notes_on_the_results": {"doubts": ["For the reactants' complex: a further imaginary mode of 106i cm⁻¹ remained, though it was pushed along that mode and relaxed again.", "For saddle 3: the surface is so flat that the vibrations don't confirm it as a saddle.", "For saddle 5: the surface is so flat that the vibrations don't confirm it as a saddle."]}, "run_times": ["search by a learned potential (OrbMol-v2) plus a model of solvation, 6 runs (11 to 20 atoms): 127 to 949 s each on 16 vCPUs (AMD EPYC).", "convergence of saddles, with the descents to their ends, by B3LYP-D4 in C-PCM water, in PySCF, 8 runs (20 atoms): 619 to 1,015 s each on 8 vCPUs (AMD EPYC, Intel Xeon).", "relaxation of the lowest candidates by B3LYP-D4 in C-PCM water, in PySCF, 8 runs (20 atoms): 116 to 648 s each on 8 vCPUs (AMD EPYC, Intel Xeon).", "vibrations by B3LYP-D4 in C-PCM water, in PySCF, 12 runs (20 atoms): 583 to 952 s each on 16 vCPUs (AMD EPYC).", "def2-TZVPD single points in PySCF, in four functionals in SMD water, and in ωB97M-V also in C-PCM and a vacuum, 18 runs (2 to 20 atoms): 16 to 981 s each on 4 vCPUs (AMD EPYC, Intel Xeon).", "search by a learned potential (OrbMol-v2) plus a model of solvation, 4 runs (2 to 9 atoms): 12 to 196 s each on 4 vCPUs (AMD EPYC).", "relaxation of the lowest candidates by B3LYP-D4 in C-PCM water, in PySCF, 5 runs (2 to 11 atoms): 12 to 200 s each on 4 vCPUs (AMD EPYC).", "vibrations by B3LYP-D4 in C-PCM water, in PySCF, 5 runs (2 to 11 atoms): 7 to 282 s each on 4 vCPUs (AMD EPYC, Intel Xeon)."]}